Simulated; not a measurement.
{"formula": "Rh3PtGa4", "space_group": "I4/mmm", "property": "relaxed structure and formation energy", "method": {"name": "r²SCAN", "program": "our DFT code", "known_error": "On alloys and other crystals with few anions or none in our tests, it missed measured formation enthalpies by 0.05 eV per atom and volumes by 1.5% on average. Its competing phases and elements may have used any of our builds. Put on one zero, their energies agreed within 0.13 meV per atom in nine of ten, but about one magnetic run in fifty ended in another state."}, "notes": ["DFT took every step of the relaxation. No distortion of lower symmetry was looked for, except any that an order of spins or orbitals brings, so the crystal may be unstable against one.", "The values with spin–orbit coupling rest on a further run, with no atom moved. All the others leave it out. In our tests on six compounds, our DFT code and VASP differed by 0.01 eV per atom on average in the coupling's effect on the formation energy.", "The hull is built from a list of measured and predicted phases of these elements, in the same method. Most of those were relaxed by a learned potential and then loosely by DFT, which in a few left the potential's cell as it was.", "In our tests the cohesive energies of 22 transition metals missed by 0.4 eV per atom on average, and a compound carries its elements' errors in proportion.", "The states at the Fermi level are averaged over about 0.1 eV.", "A label such as Rh1 counts that element's sites, in the structure's order.", "The formation energy is relative to fcc Rh, fcc Pt and α-Ga.", "Our list of phases has no other structure of this formula, so none was compared."], "caution": "Some of these results are doubtful; see the notes after them.", "values": {"formation_energy_eV_per_atom": -0.648, "energy_above_hull_meV_per_atom": 75, "cohesive_energy_eV_per_atom": 4.82, "band_gap_eV": 0.0, "states_at_fermi_level_per_eV_per_atom": 0.55, "unenhanced_sommerfeld_coefficient_mJ_per_K2_per_mol_of_atoms": 1.3, "density_g_per_cm3": 11.71, "volume_Å3_per_atom": 13.88, "magnetic_order": "none", "formation_energy_with_spin_orbit_eV_per_atom": -0.637, "band_gap_with_spin_orbit_eV": 0.0, "states_at_fermi_level_with_spin_orbit_per_eV_per_atom": 0.56, "dimensions_of_bonding": 3, "is_polar": false, "nearest_neighbours_Å": {"Rh–Ga": 2.6, "Pt–Ga": 2.64}, "neighbours": {"Rh1": "8 Ga at 2.64 Å, 2 Rh at 2.93 Å and 4 Pt at 3.07 Å", "Rh2": "8 Ga (4 at 2.60 and 4 at 2.62 Å), 5 Rh (1 at 2.93 and 4 at 3.07 Å) and 1 Pt at 2.95 Å", "Pt": "8 Ga at 2.64 Å and 6 Rh (2 at 2.95 and 4 at 3.07 Å)", "Ga": "6 Rh (2 at 2.60, 2 at 2.62 and 2 at 2.64 Å), 2 Pt at 2.64 Å and 6 Ga (1 at 2.89, 1 at 2.98 and 4 at 3.07 Å)"}, "lowest_mixture_of_other_formulas": [{"formula": "RhGa", "space_group": "Pm-3m", "share_of_atoms": 0.75, "formation_energy_eV_per_atom": -0.727, "structure_is_from": "the Materials Project"}, {"formula": "PtGa", "space_group": "P6_3/mmc", "share_of_atoms": 0.25, "formation_energy_eV_per_atom": -0.708, "structure_is_from": "Alexandria"}], "energy_above_that_mixture_meV_per_atom": 75, "lower_form_from_a_second_start": {"space_group": "I4/mmm", "cell": {"a": 4.085, "c": 13.33}, "sites": [["Rh", "2a", 0, 0, 0], ["Rh", "4e", 0, 0, 0.2403], ["Pt", "2b", 0, 0, 0.5], ["Ga", "8g", 0, 0.5, 0.128]]}}, "structure": {"cell": {"a": 4.345, "c": 11.758}, "sites": [["Rh", "2a", 0, 0, 0], ["Rh", "4e", 0, 0, 0.2489], ["Pt", "2b", 0, 0, 0.5], ["Ga", "8g", 0, 0.5, 0.1269]], "relaxed_in": "r²SCAN", "before_relaxation": {"source": "a calculated one from the Alexandria database", "space_group": "I4/mmm", "cell": {"a": 4.39, "c": 11.908}, "sites": [["Rh", "2a", 0, 0, 0], ["Rh", "4e", 0, 0, 0.249], ["Pt", "2b", 0, 0, 0.5], ["Ga", "8g", 0, 0.5, 0.1266]]}}, "notes_on_the_results": {"notes": ["Started from a learned potential's guess instead, DFT relaxes the crystal into another form, with space group I4/mmm and 13.90 Å³ per atom, which is 28 meV per atom lower, and which the energy above the hull doesn't count.", "Neighbours in that form: Rh1 has 8 Ga at 2.66 Å and 4 Pt at 2.89 Å. Rh2 has 8 Ga (4 at 2.53 and 4 at 2.69 Å) and 4 Rh at 2.90 Å. Pt has 8 Ga at 2.66 Å and 4 Rh at 2.89 Å [cuboctahedron]. Ga has 6 Rh (2 at 2.53, 2 at 2.66 and 2 at 2.69 Å), 2 Pt at 2.66 Å and 4 Ga at 2.89 Å.", "The other values and the later notes are of the crystal, and not of that form.", "No lower state came from starting with parallel or opposed spins."]}, "run_times": {"relaxation_and_ground_state": ["The learned potential PET-MAD, first guess at the structure, which DFT may not use (8 atoms): 13 s on 4 vCPUs (AMD EPYC).", "Our DFT code, r²SCAN single point, 16 runs: from 7 s (8 atoms, 256 k-points, light settings) to 28 s (16 atoms, 128 k-points, spin-polarised, light settings) on 4 vCPUs, summing to 3.9 min.", "Our DFT code, r²SCAN relaxation, 3 runs (8 atoms): from 10 s (147 k-points, 5 steps) to 19 s (400 k-points, 8 steps) on 4 vCPUs, summing to 45 s.", "Our DFT code, r²SCAN relaxation, 2 runs (8 atoms): 8 s (864 k-points, 4 steps) and 11 s (800 k-points, 5 steps) on 16 vCPUs (AMD EPYC).", "Our DFT code, r²SCAN single point with band energies (8 atoms, 400 k-points, bands at 184 k-points): 23 s on 4 vCPUs (AMD EPYC).", "Our DFT code, r²SCAN single point with density of states (8 atoms, 243 k-points, 1,944-point k-mesh for the density of states): 18 s on 4 vCPUs (Intel Xeon).", "Our DFT code, r²SCAN+SOC single point with density of states (8 atoms, 243 k-points, 1,944-point k-mesh for the density of states): 18 s on 16 vCPUs (Intel Xeon).", "Together these used 32 vCPU-minutes."]}}